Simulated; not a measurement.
{"formula": "ZnPdF5", "space_group": "C2/c", "property": "quasiparticle band gap", "method": {"name": "G₀W₀ from r²SCAN, without phonons or spin–orbit coupling", "program": "VASP 6.6.1", "known_error": "We have no test on such magnets, and in our tests on 16 magnetic insulators of 3d metals, G₀W₀ from r²SCAN missed the measured gap, mostly an optical one, by 0.35 eV on average and by 1.1 at worst, and was usually too narrow."}, "notes": ["VASP gives the quasiparticle levels, in the ground state's magnetic order, and our own scripts extrapolate them in k-points and basis and interpolate them between k-points.", "Coordinates of k are in the reciprocal axes of the conventional cell.", "The remaining notes are on the crystal's structure and ground state.", "r²SCAN can choose the wrong magnetic order, or give one to a crystal that really has none."], "caution": "Some of these results are doubtful; see the notes after them.", "structure": {"cell": {"a": 8.076, "b": 6.498, "c": 8.083, "beta": 115.07}, "sites": [["Zn", "4e", 0, 0.1062, 0.25], ["Pd", "4c", 0.25, 0.25, 0], ["F", "4e", 0, 0.7865, 0.25], ["F", "8f", 0.1148, 0.2985, 0.1477], ["F", "8f", 0.1994, 0.0442, 0.4941]], "relaxed_in": "r²SCAN", "starting_structure": "a calculated one from the Alexandria database"}, "values": {"band_gap_eV": 2.35, "gap_type": "indirect, but nearly direct", "valence_top_at": "near k = (0.15, 0.61, 0.37)", "conduction_bottom_at": "zone-boundary point k = (0, 0, 0.5)", "least_direct_gap_eV": 2.4, "least_direct_gap_at": "near k = (0.37, 0.36, 0.15)", "numerical_error_eV": 0.1, "band_gap_with_spin_orbit_eV": null, "band_gap_in_r²SCAN_eV": 1.22, "quasiparticle_weight_at_valence_top": 0.65, "quasiparticle_weight_at_conduction_bottom": 0.63}, "ground_state": {"method": "r²SCAN", "program": "our DFT code", "energy_above_hull_meV_per_atom": 70, "band_gap_eV": 1.23, "magnetic_order": "antiferromagnetic"}, "notes_on_the_results": {"notes": ["Other k-points, in another valley or along a flat band, lie so near an edge in energy that whether the gap is direct is too close to tell.", "In r²SCAN the conduction-band bottom lies elsewhere, at the zone-boundary point k = (1, 0, 0).", "By their charge within the atoms' spheres, at the nearest k-points that were calculated, the states at the top are 54% Pd d and 35% F p, and those at the bottom 68% Pd d and 22% F p. In these runs r²SCAN's own gap is 1.22 eV, and these two states lie 1.32 eV apart in it. The electrons' permittivity ε∞, in the RPA on r²SCAN's orbitals, is 4.0 on the finest mesh. The quasiparticles' weights Z are 0.65 at the top and 0.63 at the bottom.", "Convergence: meshes of 8, 12 and 18 k-points, with the screening and the empty bands cut off at 100 eV, put the two edge states 2.44 eV apart. Extrapolating the mesh changes that by 0.00 eV, and extrapolating the basis by −0.10 eV. These steps are numerical, and only their sum is G₀W₀'s gap. The basis's effect was found on a coarse mesh, with cutoffs of up to 400 eV, and carried to these states by a fit on their orbitals. The gap's numerical error is about ±0.10 eV, mostly from the basis.", "With spin–orbit coupling and the spins along c, the gap is 2.33 eV. The shifts are those of like states in self-consistent r²SCAN+U, at the edges' k-points and others near them in energy. That run has a U of 4 eV, starts from the collinear filling of the d orbitals, and tries no other. These values with the coupling are unsure, since on Pd the coupling may be strong enough to reorder a shell or to bring another level to the gap, which such shifts would miss.", "The remaining notes are on the crystal's structure and ground state.", "Another structure of this formula, one built by analogy with a form of ZnNiF₅, in space group P-1, lies 10 meV per atom below the crystal."]}, "run_times": {"this_property": ["Our DFT code, r²SCAN single point with band energies (14 atoms, 192 k-points, bands at 12 k-points, spin-polarised): 24 s on 16 vCPUs (Intel Xeon)."]}}